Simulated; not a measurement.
{"formula": "PuTe3", "space_group": "Cmcm", "property": "plasma frequency and Fermi velocity", "method": {"name": "r²SCAN+rVV10", "program": "The DFT code and BoltzTraP2 26.3.1", "known_error": "In our tests on 28 metals, its plasma frequencies missed the measured ones by 13% in the median and were mostly too high, most of all in the magnets Fe and FeSn, at 1.7 and 2.6 times the measured."}, "notes": ["BoltzTraP2 interpolated the bands from 440 irreducible k-points. The sums over the Fermi surface are at 300 K, without spin–orbit coupling. The plasma frequency is Drude's, unscreened. All electrons are taken to have one mean free path λ, which isn't calculated. Correlations that make electrons heavier are left out.", "In reality an actinide's 5f bands are much changed by spin–orbit coupling and by correlation, which are left out, so these figures are only a rough guide wherever those bands reach the Fermi level.", "These are the figures of the magnetic order that is given, and can change much with that order.", "The remaining notes are on the crystal's structure and ground state.", "A partly filled 5f shell has several states in r²SCAN, and a calculation can end in one that is up to 0.1 eV per atom above the lowest, with another gap and another ranking of the magnetic orders. In our tests, r²SCAN's volumes for metals with moments on plutonium ran from 6% too small to 10% too large.", "The ground state's moments on plutonium are the spins alone, without the orbital moments that spin–orbit coupling brings. The real moments on plutonium, and their order, may be quite different, and in many such metals they vanish.", "DFT can miss strong correlation in the 5f bands of plutonium, so the real states at the Fermi level may be quite different.", "r²SCAN+rVV10 can give a metal moments that are too large, or that the real one lacks, and can choose the wrong order."], "caution": "The crystal's structure or ground state is in some doubt; see the notes after the results.", "structure": {"cell": {"a": 4.348, "b": 25.635, "c": 4.375}, "sites": [["Pu", "4c", 0, 0.17, 0.25], ["Te", "4c", 0, 0.297, 0.25], ["Te", "4c", 0, 0.5726, 0.25], ["Te", "4c", 0, 0.9278, 0.25]], "relaxed_in": "r²SCAN+rVV10", "starting_structure": "a calculated one from the Materials Project"}, "values": {"plasma_frequency_eV": 5.2, "rms_fermi_velocity_1e5_m_per_s": 10.1, "resistivity_times_mean_free_path_1e-16_ohm_m2": 21.1, "lowest_plasma_frequency_eV": 0.49, "highest_plasma_frequency_eV": 6.39, "resistivity_times_mean_free_path_along_best_axis_1e-16_ohm_m2": 14.0, "resistivity_times_mean_free_path_along_worst_axis_1e-16_ohm_m2": null, "spin_polarisation_of_current_percent": -39}, "ground_state": {"method": "r²SCAN+rVV10", "program": "dft", "energy_above_hull_meV_per_atom": 0, "magnetic_order": "ferromagnetic", "kind_of_order_is_decided_in_this_method": false}, "notes_on_the_results": {"notes": ["The plasma frequency is 6.39 eV along c, 6.33 along a and 0.49 along b, with a root mean square of 5.20.", "The resistivity times λ is 14.0 × 10⁻¹⁶ Ω m² along c, 14.2 along a and 1900 along b, with a harmonic mean of 21.1. A product of over 999 isn't given as a value, since it is only rough, and the k-mesh's noise can make it far too low.", "The mean plasma frequency is 2.88 eV for the majority spin and 4.33 eV for the minority spin, which add in squares. In these sums the two spins have 0.22 and 0.09 states per eV and atom, with root-mean-square velocities of 6.60 and 15.6 × 10⁵ m/s. With one relaxation time, the current's spin polarisation is 39%, in favour of the minority spin.", "The remaining notes are on the crystal's structure and ground state.", "The magnetic order is undecided, since the lowest states are too close to rank with confidence.", "Spin–orbit coupling takes the ground state's density of states at the Fermi level from 0.40 to 0.65 per eV per atom. So large a change may come from a sharp peak, and is then unreliable."]}, "run_times": {"this_property": ["r²SCAN+rVV10 single point with band energies, 5 runs (8 atoms, 480 k-points, spin-polarised): from 81 s (bands at 162 k-points) to 1.8 min (bands at 85 k-points) on 16 vCPUs (AMD EPYC), summing to 7.9 min.", "BoltzTraP2, band interpolation and Boltzmann transport, 3 runs (8 atoms): from 21 s (13 bands, 85 irreducible k-points) to 24 s (14 bands, 440 irreducible k-points) on 4 vCPUs (Intel Xeon), summing to 66 s.", "Together these used 2.2 vCPU-hours."]}}